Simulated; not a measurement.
{"formula": "SnO2", "space_group": "P4_2/mnm", "property": "point defect", "of": {"defect": "Al on Sn's site"}, "method": {"name": "r²SCAN supercell at one k-point, searched from several starting structures in PBEsol, corrected for its size, and set against HSE06's band edges, with the energies of the states that are stable or nearly so from a larger supercell of 144 atoms", "program": "VASP 6.6.1, with our DFT code for the band edges and the permittivity, and pydefect 0.10.1 for the correction", "known_error": "Twenty-four acceptors' levels were 0.26 eV from measured ones on average, and mostly too deep; formation energies were 0.5 eV off for Schottky and Frenkel pairs, nearly all in halides, and a like calculation of neutral oxygen vacancies was 0.8 eV off; those tests had no larger supercell, with which 21 acceptors' error fell from 0.22 to 0.16 eV."}, "notes": ["Charges from +3 to −1 were calculated, in a supercell of 72 atoms whose images lie 9.5 Å apart. There, at one mean-value k-point, away from Γ, VASP relaxed 20 defect structures with PBEsol, and then, with r²SCAN, the best at each charge that the defect held. A relaxation stops, often at its first step in the second functional, once it is predicted to gain under 4 meV more in the first or 8 meV in the second, and that gain is counted. One that runs out of steps may have up to 50 meV left. The size correction (after Kumagai and Oba) uses a static permittivity of 9.6 to 11.9 by axis.", "O₂ is taken as no richer than at 1000 K and 1 bar, and all else is at 0 K.", "The remaining notes are on the crystal's structure and ground state.", "The gap of an oxide of Zn, Cd, In or tetravalent Sn in r²SCAN is often half the real one."], "caution": "Some of these results are doubtful; see the notes after them.", "values": {"host_band_gap_eV": 2.84, "stable_charges": [0, -1], "further_charges_may_be_stable": true, "transition_levels": [{"charges": "0/-1", "above_valence_band_eV": 1.11, "below_conduction_band_eV": 1.73}], "formation_energy_with_fermi_level_at_valence_band_top_eV": {"+2": 2.49, "+1": 2.04, "0": 2.04, "-1": 3.15}, "formation_energy_with_fermi_level_in_mid_gap_eV": 1.73, "growth_for_these_energies": {"favours_the_defect": "most", "chemical_potentials_from_elements_at_0_K_eV": {"Al": -6.62, "Sn": -3.41}, "in_equilibrium_with": ["O₂ gas at 1000 K and 1 bar", "solid Al₂O₃ from the Materials Project"]}, "unpaired_electrons": {"0": 1, "-1": 0}}, "structure": {"cell": {"a": 4.76, "c": 3.201}, "sites": [["Sn", "2a", 0, 0, 0], ["O", "4f", 0.3059, 0.3059, 0]], "relaxed_in": "r²SCAN", "starting_structure": "a measured one from the Crystallography Open Database"}, "ground_state": {"method": "r²SCAN", "program": "our DFT code", "energy_above_hull_meV_per_atom": 0, "magnetic_order": "none"}, "notes_on_the_results": {"notes": ["Aligned by the mean electrostatic potential, HSE06's valence-band top lies 0.90 eV below r²SCAN's, and its conduction-band bottom 0.15 eV above r²SCAN's, whose gap is 1.80 eV with the supercell's settings. These values leave out spin–orbit coupling, which hardly changes the ground state's gap. Unless it is said below, a deep level stays put while those edges move, so its depth changes by that edge's shift.", "With r²SCAN, VASP also relaxed the states that are stable or nearly so in a larger supercell, of 144 atoms whose images lie 13.5 Å apart, and corrected them likewise. That changed their energies by −0.03 eV at +1, −0.03 eV at 0, −0.01 eV at 0 with the hole trapped and −0.03 eV at −1. The results include those changes, while the structures, the relaxation that follows a capture and any other state's energy are the first cell's. Counting from the valence-band top, the first cell alone gave (+1/0) at 0.01 eV; (0/−1) at 1.10 eV.", "It isn't clear whether one of its orbitals shifts with a band edge from r²SCAN to HSE06, which leaves its donor level unsettled.", "At a charge of −1, it has 6 O at 1.96 Å, where Sn had 6 O at 2.06 Å. At a charge of 0, with one unpaired electron and 59% of the atoms' spin on six O, it has 6 O at 1.95 Å, where Sn had 6 O at 2.06 Å.", "At a charge of +1 it or the atoms near it can rearrange, but the best such structure that was found misses being stable by 0.00 eV where it comes nearest: it has 6 O at 1.82 to 2.05 Å, where Sn had 6 O at 2.06 Å, and lies 0.3 Å off the site, and one O atom has moved 1.0 Å off its site.", "The following capture's numbers are only for information, and aren't settled, since its level may in truth be shallow. At a charge of 0 the defect can capture an electron from the conduction-band bottom, which frees 1.73 eV. The atoms then move, by 0.5 amu^½ Å in mass-weighted distance, and give 0.34 eV to phonons, so the emission peaks at 1.40 eV. Of that relaxation, 0.27 eV is the correction for the cell's size, mostly for the ions' polarisation beyond it. The motion and its forces are only those within the cell. They relax too little within the cell for the phonons' energy to be told from noise, but by a classical estimate the band is 0.31 eV wide at half its height at 300 K. As it came, that energy is 74 meV, for a Huang–Rhys factor of 4.5, which is only for information. The two states' parabolas cross 1.5 eV up, which is the classical barrier to capture without light. Any error in HSE06's gap passes into these energies.", "With the Fermi level at the valence-band top, the formation energy is 3.96 eV at a charge of +3. By these runs that charge is never stable, and in a larger cell the defect may not keep it.", "At a charge of +2, where it isn't stable, the last carriers may be the band's own, which only so small a cell holds near the defect. The depth of the level (0/−1) is nearly all the valence-band top's move to HSE06's and the size correction, so it may in truth be shallow. Only the nearest neighbours are listed, so longer bonds may be left out. HSE06 often makes so wide a gap too narrow, by a few tenths of an eV or, in the widest, by over 2 eV, so levels may lie further from one edge or both than is given, and one just inside the true gap may be missed. The edges' error also passes into the formation energies of charged states, and of those with a shallow or localised carrier."]}, "run_times": {"this_property": ["Our DFT code, r²SCAN single point (6 atoms, 175 k-points): 2 s on 4 vCPUs (AMD EPYC).", "Our DFT code, HSE06 single point (6 atoms, 175 k-points): 9 s on 16 vCPUs (AMD EPYC).", "Our DFT code, r²SCAN single point with band energies (6 atoms, 250 k-points, bands at 4 k-points): 5 s on 4 vCPUs (AMD EPYC).", "Our DFT code, r²SCAN DFPT Γ-point phonons, permittivity and Born charges with their ground state (6 atoms, 192 k-points, further k-points of its own for the field's response): 4 s on one H100 GPU.", "pydefect, finite-size charge corrections, 32 runs: 2 to 3 s each on 4 vCPUs, summing to 70 s.", "Its runs, timed or not, include those on the perfect crystal, and any on an element, but not those behind its hull of competing phases."]}}